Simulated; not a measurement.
{"formula": "RaGdF5", "space_group": "C2/c", "property": "band gap", "method": {"name": "HSE06, without phonons or spin–orbit coupling, but for the values that name the coupling", "program": "dft", "known_error": "In our tests on 19 halides to which it gave over 6 eV, HSE06 was 2 eV narrower than the measured gap on average."}, "notes": ["That is with the moments along c, and is only an estimate, since a magnet's band edges may be other states in the two methods.", "The remaining notes are on the crystal's structure and ground state.", "Nearly all the compounds of Ra from which the hull is built are copies of like elements' compounds, so a missing competing phase is likelier than usual.", "r²SCAN can choose the wrong magnetic order, or give one to a crystal that really has none."], "caution": "The crystal's structure or ground state is in some doubt; see the notes after the results.", "structure": {"cell": {"a": 4.522, "b": 16.578, "c": 6.032, "beta": 92.45}, "sites": [["Ra", "4e", 0, 0.172, 0.25], ["Gd", "4e", 0, 0.4268, 0.25], ["F", "4e", 0, 0.8833, 0.25], ["F", "8f", 0.0118, 0.3173, 0.0138], ["F", "8f", 0.2247, 0.4659, 0.5909]], "relaxed_in": "r²SCAN", "starting_structure": "a guess, made by putting other elements into another crystal's structure, with its cell estimated from like compounds, by learned potentials and a fit to DFT's volumes"}, "values": {"band_gap_eV": 8.93, "gap_type": "direct", "valence_top_at": "Γ", "conduction_bottom_at": "Γ", "least_direct_gap_eV": 8.93, "band_gap_with_spin_orbit_eV": 8.67}, "ground_state": {"method": "r²SCAN", "program": "dft", "energy_above_hull_meV_per_atom": 0, "band_gap_eV": 6.35, "band_gap_with_spin_orbit_eV": 6.09, "magnetic_order": "ferromagnetic", "kind_of_order_is_decided_in_this_method": false}, "notes_on_the_results": {"notes": ["Both edges belong to the majority spin.", "The gap with spin–orbit coupling is HSE06's, less the 0.26 eV that the coupling takes from the gap in r²SCAN on this structure.", "The remaining notes are on the crystal's structure and ground state.", "The magnetic order is undecided, since the lowest states are too close to rank with confidence.", "The gap depends on the order: in r²SCAN and on the same k-points, another state, with opposed spins and no net moment, has a gap that is 0.08 eV wider."]}, "run_times": {"this_property": ["HSE06 single point with band energies (14 atoms, 36 k-points, bands at 5 k-points, spin-polarised): 32 s on 32 vCPUs (Intel Xeon)."]}}